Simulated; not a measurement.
{"formula": "La4Ni4Bi3Sb5", "space_group": "P-4m2", "property": "optical response and colour of a metal", "method": {"name": "r²SCAN+rVV10", "program": "dft", "known_error": "In our tests on 21 metals, its reflectance near 633 nm missed the measured one by 4 percentage points in the median, but by 19 to 28 in copper, TiN and AuAl₂, and in an earlier test by 38 in VN."}, "notes": ["The spectrum is that of independent particles, without local fields or spin–orbit coupling. The free electrons' damping isn't calculated, but taken as 0.1 eV. The transitions between bands are smeared by 0.1 eV, and their lifetimes, which would smooth peaks and dips, are left out.", "A reflectance is a flat surface's at normal incidence, and the colour is that of its mirror reflection in daylight. They and ε are means over polarisations. The film is free-standing and has that mean ε, and the sunlight is AM1.5G. The sphere is far smaller than the wavelength, and a value for a range is a mean over photon energy. The dip is the lowest clear local minimum from 390 to 750 nm, and its place is only rough.", "r²SCAN+rVV10 misplaces the f levels of La, so the transitions from or to them are unreliable.", "The lowest plasmon is taken as the first energy at which ε₁ rises through zero with an ε₂ under 2, or under 5 if that zero is sharp. The strongest peak of energy loss can lie far higher. Over 8 eV ε₁ often grazes zero, so the plasmon can be many eV wide, and another zero could have counted. Its energy hasn't been tested against measurement."], "structure": {"cell": {"a": 4.457, "c": 20.1}, "sites": [["La", "2g", 0, 0.5, 0.135], ["La", "2g", 0, 0.5, 0.632], ["Ni", "2e", 0, 0, 0.2508], ["Ni", "2f", 0.5, 0.5, 0.251], ["Bi", "1a", 0, 0, 0], ["Bi", "1b", 0.5, 0.5, 0], ["Bi", "1c", 0.5, 0.5, 0.5], ["Sb", "1d", 0, 0, 0.5], ["Sb", "2g", 0, 0.5, 0.3128], ["Sb", "2g", 0, 0.5, 0.8109]], "relaxed_in": "r²SCAN+rVV10", "starting_structure": "a guess, made by putting other elements into another crystal's structure, and relaxing or resizing it with learned potentials"}, "values": {"unscreened_plasma_energy_of_free_electrons_eV": 3.66, "least_unscreened_plasma_energy_over_polarisations_eV": 1.89, "polarisation_of_plasmon_and_onset": "across c", "lowest_plasmon_eV": 14.4, "interband_onset_eV": null, "reflectance_percent": {"450 nm": 41, "550 nm": 51, "633 nm": 44, "650 nm": 44}, "permittivity_at_633_nm": {"ε1": 2.3, "ε2": 12}, "dip_in_reflectance": {"wavelength_nm": 420, "reflectance_percent": 38}, "interband_ε2": {"0.5 eV": 83, "0.75 eV": 41, "1 eV": 25, "1.25 eV": 13, "1.5 eV": 10, "2 eV": 13, "3 eV": 9.8, "5 eV": 9.8}, "colour_CIELAB": {"L*": 75, "a*": -6, "b*": 8, "C*": 10}, "sunlight_absorbed_by_an_opaque_piece_percent": 43, "daylight_through_a_10_nm_film_percent": 34, "width_of_hyperbolic_range_eV": 0.0, "absorption_of_a_small_sphere_in_water_um2_per_um3": {"400 to 700 nm": 20, "700 to 1350 nm": 6.6}, "mean_interband_ε2_from_800_to_2500_nm": 30}, "ground_state": {"method": "r²SCAN+rVV10", "program": "dft", "energy_above_hull_meV_per_atom": 11, "magnetic_order": "none"}, "notes_on_the_results": {"notes": ["The free electrons' plasma energy is 3.66 eV (4.3 across c and 1.9 along c). The plasmon is given for light polarised across c, where the crystal conducts best. That polarisation's ε₁ first rises through zero at 2.89 eV, but with an ε₂ of 8.5 that is too damped to count as a plasmon. The lowest zero that is sharp, or has little loss, is the plasmon at 14.40 eV.", "Up to 8 eV, the mean ε₂ of the transitions between bands has local peaks of 14 at 2.1 eV and 11 at 3.2 eV. For light polarised across c, the ε₂ of the transitions between bands is already over 1 at 0.3 eV, the lowest energy that is looked at, so no onset is given. A clear window, in which it stays under 1 just above the plasmon, is looked for only where the plasmon lies under 5 eV.", "At 633 nm, by axis, ε is −1.2 + 13i across c and 9.2 + 9.8i along c. Depending on the polarisation, it reflects 48% across c and 36% along c, a contrast of 12 points.", "Between 0.5 and 5 eV, a small sphere of it in water absorbs with its most prominent peak at 1.84 eV, where its cross-section for each volume is 15 μm² per μm³ and ε is −3.7 + 10i for the polarisation that absorbs most. By 5 eV that cross-section has risen further, to 48. The sphere's plasmon needs ε₁ near −3.5 and a small ε₂.", "From 1.13 eV to 2.88 eV, ε₁ is negative for one polarisation and positive for another, and that is the widest of several such stretches. But to count as hyperbolic it has to be larger in size than ε₂ in both, and no such range is 0.05 eV wide. Within that stretch it comes nearest at 1.60 eV, where ε is −11 + 11i across c and 8.4 + 9.4i along c."]}, "run_times": {"this_property": ["r²SCAN+rVV10 single point with independent-particle optics (16 atoms, 196 k-points, 98-point k-mesh for the optics, 299 bands, k·p interpolation between the k-points): 1.8 min on 16 vCPUs (AMD EPYC)."]}}